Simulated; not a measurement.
{"title": "A matched pair for the selective deposition of Ru: Ru(EtCp)₂, with SiMe₃(NMe₂) as the inhibitor, on WC(0001) and on SiOCH", "precursor": "Ru(EtCp)₂ [bis(ethylcyclopentadienyl)ruthenium]", "inhibitor": "SiMe₃(NMe₂) [(dimethylamino)trimethylsilane]", "co-reactant": "H₂ [hydrogen]", "series": ["Selective deposition: Ru(EtCp)₂ [bis(ethylcyclopentadienyl)ruthenium], after SiMe₃(NMe₂) [(dimethylamino)trimethylsilane], on two surfaces. The first is each member in turn, and the second is methylated amorphous SiO₂ (a model of SiOCH), with 2.8 Si–CH₃ and 1.4 OH per nm²"], "method": "Plane-wave PAW DFT, on periodic slabs. Learned potentials quenched any glass and proposed the poses and paths, and r²SCAN+rVV10 refined the lowest, so it gives the structures, bond lengths and charges. The other functionals' energies are single points on those structures, with hybrids only where the slab has a gap. A lower pose or path may exist, and only a few sorts of first reaction were searched. On a layer those were up to three sorts at what is left of the surface, and one attack on the inhibitor.", "known_errors": "Such calculations failed our test of whether they predict a measured selectivity. A kinetic rule, which we fixed beforehand, turned their energies into a call of growth on one surface, on the other, or with no selectivity. It was right for 22 of 50 published cases (44%), where always saying “no selectivity” is right for 25. Of the 25 selective cases it got 6 and had 3 backwards, and it called 9 of the other 25 selective. Where all the functionals agreed it was right for 19 of 38. On 24 further cases it got 11, as does that same guess. This tests the slabs, the energies and that rule together, and says nothing of any one energy's accuracy. The simpler comparisons of rates that are given here weren't tested themselves, and neither they nor the methods' agreement should be read as a forecast of whether or where a film grows. Each surface is one small, ideal patch, which is taken to stay as it is. A rate is that of the most reactive site that was found, however scarce, so a face with few such sites can seem as reactive as one with many. Steps, grain boundaries, dirt, later reactions, the precursor's decomposition in the gas and the growth of nuclei are left out, so a ratio of first steps' rates isn't a film's selectivity. This method's transition states missed our check against measurements: r²SCAN+rVV10 put 18 of 19, mostly of small molecules on silicon and metals, lower against the gas than experiments do, and was off by 0.38 eV on average (76% of their mean size, or 3.7 decades in a rate at 250 °C), and rev-vdW-DF2 by 0.30 eV (59%). A second check judged r²SCAN+rVV10's mean errors by pass marks that we fixed beforehand. Its measurements are mostly of small molecules, and its desorptions mostly of weakly bound ones, near 200 K. The 55 free-energy barriers to desorption from metals were 22% off, mostly too high, which passes, but is no better than guessing one value for all (rev-vdW-DF2 was 30% off, mostly too low, and misses). Without Au and Ag r²SCAN+rVV10's error is 32%, which would miss. The 31 on bare oxides and graphite were 18% off, which passes (rev-vdW-DF2 was 29% off, and misses). The 20 prefactors of desorption were 1.5 decades off, mostly too high, which only just passes, but is no better than guessing one value for all. The 16 free-energy barriers to a first reaction on metals were 26% off, mostly too low, which misses (rev-vdW-DF2 was 26% off, mostly too low, and misses). The 14 free-energy barriers to a layer's decomposition on metals were 51% off, mostly too high, which misses, and is no better than guessing one value for all (rev-vdW-DF2 was 50% off, and misses). The worst was four times too high, in a perfect layer that left its fragments no free site, and 3 more layers gave no value. The 10 chances that a precursor reacts at a collision were 4.2 decades off, too high in 8, which misses, and is no better than guessing one value for all (rev-vdW-DF2 was 4.0 decades off, too high in 8, and misses). About half of those references are our estimates from the dose that saturates a face, whereas the calculation is for its best site. The 12 chances that H₂ or CH₄ reacts at a collision with a metal were 1.6 decades off, too high in 12, which passes (rev-vdW-DF2 was 1.0 decades off, too high in 10, and passes). The 43 full layers' densities were 27% off, which misses. On metals the outcome was right for 42 of 43 molecules that react on heating, and 18 of 27 that leave whole, which misses. Another 5 of its slowest cases hadn't ended. No rate was checked for a precursor of Mo, Ru or Hf, on a native oxide, or for any precursor on a layer. The SiOCH slab may not be in its lowest form. ", "definitions": "Energies are electronic ones, in eV, with no zero-point term. A binding energy, a top and a reaction energy count from the surface and the molecule apart, and are negative where they lie lower. A reaction's top is its highest saddle, or what stands in for one, and its products may lie higher still. Its barrier is that top above the whole molecule's bound state, as it's given. No barrier was searched between that state and the gas or a path's start, so the desorption barrier is taken as the binding's size. A reaction's values are those of the site where its path was followed, and its product may lie lower at another. A table of the fastest reaction's rates takes each method's own fastest at each temperature. But on a layer each reaction's way in from the gas was followed too, and gives the top where it's the harder step. A layer's loss counts from the intact layer, with any co-reactant apart. It's that of one of the better-held molecules, so a weaker one may go sooner, and the last ones later. A method that has no value for it is given r²SCAN+rVV10's in the fates. Those and the uptakes are a freshly dosed layer's, before any co-reactant. A star marks what is bound to the surface, and ·H a molecule or ligand that has taken up a hydrogen.", "rates": {"about": "Rates are by transition-state theory, from each named method's energies on r²SCAN+rVV10's structures, with a value for each temperature. The spread is the range of the methods' logarithms. rev-vdW-DF2 and optB88-vdW are close kin, so their agreement shows little. Gases are ideal, with their translation, rigid rotation, symmetry number and spin. Calculated vibrations are r²SCAN+rVV10's harmonic ones, of the whole molecule and of the surface's light atoms that it engages. A small imaginary one counts as real, and any under 50 cm⁻¹ is raised to that. Estimated vibrations come from a rule of ours, which turns a gas's rigid motions into soft vibrations and is fitted to calculated ones, so their prefactors are only typical ones. On 919 calculated states, most of them outside that fit, it misses the free energy's thermal part by 12% on average (about 13-fold in a rate at 280 °C), and by far more with bulky ligands, so it's shifted to match a like calculated state where there is one. For a bulky precursor that is bonded or reacting on an insulator's layer, that shift instead comes from fits of ours to how tightly its structure is held, made on about 4,000 calculated states. With each face left out in turn, they miss those states' thermal part by 5% on average (about threefold in a rate at 250 °C). They're less sure in the most crowded states, and at a top that is no saddle. On a conductor's layer the same fits are used, and are less sure, since they were made on insulators. They're corrected there by half of their mean miss on the clean face, for that precursor or else for others. Every site is taken to cover 0.2 nm², to match the calculated one, to ignore its neighbours and to trap each molecule that strikes it while it's empty. Desorption follows from that by detailed balance. “At once” marks a constant over kT/h, about 10¹³ s⁻¹, where this theory fails and no spread is given. A reaction's rate is how fast an unreacted site is converted for good, if that were its only reaction. A product can fall back until its by-product leaves, or until a further step uses it up, which is assumed to take a second. Only the time that a site spends unreacted is counted, so a rate can exceed that step's. A layer's group that leaves as a molecule counts as lost only once it's in the gas. An H atom that splits off an arriving molecule on a metal is assumed not to return. The rate includes the wait for a molecule, so it can't exceed the collisions, and methods that all reach that limit may still differ on the barrier. Tunnelling, other conformers and a weakly bound molecule's free gliding are left out, so the spread isn't the whole error. These are single steps on an ideal face, and not rates of growth.", "celsius": [150, 250, 350], "pressures_Pa": {"precursor": 10, "inhibitor": 100, "co-reactant": 100}}, "surfaces": {"WC(0001)": {"is": "bare WC(0001), ending in W", "work_function_eV": {"r²SCAN+rVV10": 5.17}}, "SiOCH": {"is": "methylated amorphous SiO₂ (a model of SiOCH), with 2.8 Si–CH₃ and 1.4 OH per nm²", "note": "This is one patch of 1.5 nm² of one glass, whose sites differ from each other and from other patches'. It has strained small rings, and hollows about 5 Å deep. Its methyls are all on top, where a real low-k film also has them inside, and often pores.", "slab's_band_edges_from_the_vacuum_eV": {"r²SCAN+rVV10": {"highest_filled": -7.73, "lowest_empty": -1.43}, "HSE06-D3(BJ)": {"highest_filled": -8.57, "lowest_empty": -1.24}}}}, "precursor_on_the_clean_surfaces": {"WC(0001)": {"cell": "0.88 nm², 84 atoms before the gas, 3×3 k-points and 510 eV", "doubts": ["Some of these results are doubtful; see the notes after them."], "whole_molecule": {"held_by": "2 bonds between its Ru and the face's W and 9 bonds between its C and the face's W", "shortest_distances_Å": {"its Ru to the face's W": 2.64, "its C to the face's W": 2.2}, "its_most_stretched_bond": "Ru–C, by 48%", "bader_charge_of_the_bound_molecule_e": -2.18, "binding_energy_eV": {"r²SCAN+rVV10": -3.23, "rev-vdW-DF2": -3.03, "optB88-vdW": -2.89, "spread": "0.34 eV (11%)"}, "vibrations": "calculated", "desorption": {"log10_prefactor_per_second_at_250_C": 18.9, "log10_rate_constant_per_second": {"r²SCAN+rVV10": [-21.7, -13.9, -8.7], "rev-vdW-DF2": [-19.3, -12.0, -7.0], "optB88-vdW": [-17.7, -10.7, -6.0], "spread": [4.0, 3.2, 2.7]}}}, "fastest_reaction_by_r²SCAN+rVV10_at_250_C": {"equation": "Ru(EtCp)₂ → C₁₄H₁₇Ru* + H*, by C–H scission", "doubts": ["Some of these results are doubtful; see the notes after them."], "sort": "scission of one of its C–H bonds", "lengths_at_its_top_Å": {"C–H, parting": 1.48}, "bader_charge_of_the_gas's_atoms_at_its_end_e": -2.8, "barrier_eV": {"r²SCAN+rVV10": 0.57, "rev-vdW-DF2": 0.55, "optB88-vdW": 0.5, "spread": "0.07 eV (12%)"}, "reaction_energy_eV": {"r²SCAN+rVV10": -3.79, "rev-vdW-DF2": -3.48, "optB88-vdW": -3.42, "spread": "0.37 eV (10%)"}, "vibrations": "calculated", "log10_prefactor_per_second_at_250_C": 14.1, "notes_on_the_results": {"doubts": ["On its path the molecule comes near its periodic image, so the values include that contact."]}}, "log10_rate_of_the_fastest_reaction_per_site_per_second": {"r²SCAN+rVV10": [4.2, 4.1, 4.1], "rev-vdW-DF2": [4.2, 4.1, 4.1], "optB88-vdW": [4.2, 4.1, 4.1], "spread": [0.0, 0.0, 0.0]}, "notes_on_the_results": {"doubts": ["The bound molecule comes within 2.2 Å of its periodic image, so its energy includes that contact.", "The bound molecule has a bond far longer than in the gas (Ru–C, by 48%), so it's only loosely called whole. Its binding, and the barriers that count from it, are those of a molecule that has already opened or partly come apart."]}}, "SiOCH": {"cell": "1.45 nm², 109 atoms before the gas, 1×1 k-points and 540 eV", "whole_molecule": {"held_by": "no bond or hydrogen bond, going by distances", "shortest_distances_Å": {"its C to the face's H": 2.1}, "bader_charge_of_the_bound_molecule_e": 0.03, "binding_energy_eV": {"r²SCAN+rVV10": -0.84, "rev-vdW-DF2": -0.77, "optB88-vdW": -1.1, "HSE06-D3(BJ)": -0.97, "ωB97M-V": -0.9, "spread": "0.33 eV (39%)"}, "vibrations": "calculated", "desorption": {"log10_prefactor_per_second_at_250_C": 17.3, "log10_rate_constant_per_second": {"r²SCAN+rVV10": [8.6, 10.3, 11.4], "rev-vdW-DF2": [9.3, 10.9, 11.9], "optB88-vdW": [5.5, 7.8, 9.3], "HSE06-D3(BJ)": [7.0, 9.0, 10.3], "ωB97M-V": [7.8, 9.6, 10.8], "spread": [3.8, 3.1, 2.6]}}}, "fastest_reaction_by_r²SCAN+rVV10_at_250_C": {"equation": "O–H* + Ru(EtCp)₂ → O–Ru(EtCp)* + EtCpH", "doubts": ["Some of these results are doubtful; see the notes after them."], "sort": "exchange of its EtCp with the face's O–H", "lengths_at_its_top_Å": {"O–H, parting": 1.24, "H–C, forming": 1.35, "Ru–O, forming": 2.17}, "barrier_eV": {"r²SCAN+rVV10": 2.02, "rev-vdW-DF2": 1.98, "optB88-vdW": 1.91, "HSE06-D3(BJ)": 2.21, "ωB97M-V": 2.35, "spread": "0.44 eV (22%)"}, "reaction_energy_with_the_by_product_in_the_gas_eV": {"r²SCAN+rVV10": 1.98, "rev-vdW-DF2": 1.89, "optB88-vdW": 1.57, "HSE06-D3(BJ)": 1.96, "ωB97M-V": 2.02, "spread": "0.45 eV (23%)"}, "desorption_barrier_of_the_by_product_eV": {"r²SCAN+rVV10": 1.73, "rev-vdW-DF2": 1.62, "optB88-vdW": 1.71, "HSE06-D3(BJ)": 1.57, "ωB97M-V": 1.57, "spread": "0.16 eV (9%)"}, "vibrations": "calculated", "log10_prefactor_per_second_at_250_C": 12.2, "notes_on_the_results": {"doubts": ["A stretch of its way has no located saddle, and a higher one may lie there."]}}, "log10_rate_of_the_fastest_reaction_per_site_per_second": {"r²SCAN+rVV10": [-18.6, -14.5, -11.5], "rev-vdW-DF2": [-17.8, -13.6, -10.9], "optB88-vdW": [-13.9, -10.6, -8.3], "HSE06-D3(BJ)": [-18.7, -14.3, -11.4], "ωB97M-V": [-19.5, -15.1, -12.5], "spread": [5.6, 4.5, 4.2]}}}, "inhibitor_on_the_clean_surfaces": {"WC(0001)": {"cell": "0.88 nm², 84 atoms before the gas, 3×3 k-points and 510 eV", "doubts": ["Some of these results are doubtful; see the notes after them."], "whole_molecule": {"held_by": "1 bond between its N and the face's W", "shortest_distances_Å": {"its N to the face's W": 2.45}, "its_most_stretched_bond": "Si–N, by 5%", "bader_charge_of_the_bound_molecule_e": -0.11, "binding_energy_eV": {"r²SCAN+rVV10": -1.31, "rev-vdW-DF2": -1.14, "optB88-vdW": -1.19, "spread": "0.17 eV (13%)"}, "vibrations": "calculated", "desorption": {"log10_prefactor_per_second_at_250_C": 19.2, "log10_rate_constant_per_second": {"r²SCAN+rVV10": [4.2, 7.1, 9.0], "rev-vdW-DF2": [6.2, 8.7, 10.4], "optB88-vdW": [5.6, 8.2, 10.0], "spread": [2.0, 1.6, 1.4]}}}, "fastest_reaction_by_r²SCAN+rVV10_at_250_C": {"equation": "SiMe₃(NMe₂) → C₅H₁₄NSi* + H*, by C–H scission", "doubts": ["Some of these results are doubtful; see the notes after them."], "sort": "scission of one of its C–H bonds", "lengths_at_its_top_Å": {"C–H, parting": 1.44}, "bader_charge_of_the_gas's_atoms_at_its_end_e": -1.25, "barrier_eV": {"r²SCAN+rVV10": 0.32, "rev-vdW-DF2": 0.3, "optB88-vdW": 0.4, "spread": "0.10 eV (31%)"}, "top_eV": {"r²SCAN+rVV10": -0.98, "rev-vdW-DF2": -0.84, "optB88-vdW": -0.79, "spread": "0.19 eV (19%)"}, "reaction_energy_eV": {"r²SCAN+rVV10": -3.1, "rev-vdW-DF2": -2.74, "optB88-vdW": -2.63, "spread": "0.47 eV (15%)"}, "vibrations": "calculated", "log10_prefactor_per_second_at_250_C": 11.9, "notes_on_the_results": {"doubts": ["Its reaction energy is that of a lower form of the product, to which no way was calculated."]}}, "log10_rate_of_the_fastest_reaction_per_site_per_second": {"r²SCAN+rVV10": [5.4, 5.3, 5.3], "rev-vdW-DF2": [5.4, 5.3, 5.0], "optB88-vdW": [5.4, 5.3, 4.7], "spread": [0.0, 0.0, 0.6]}, "other_reactions": [{"equation": "SiMe₃(NMe₂) → SiMe₃* + NMe₂*", "doubts": ["Some of these results are doubtful; see the notes after them."], "r²SCAN+rVV10": {"reaction_energy_eV": -2.48}, "notes_on_the_results": {"doubts": ["Its saddle is DFT's version of a proposed path's top, and wasn't joined to the reactants and the product, so a higher one may lie on the way.", "On its path the molecule comes near its periodic image, so the values include that contact.", "Its reaction energy is that of a lower form of the product, to which no way was calculated."]}}, {"equation": "SiMe₃(NMe₂) → SiC₄H₁₂N* + CH₃*", "doubts": ["Some of these results are doubtful; see the notes after them."], "r²SCAN+rVV10": {"top_eV": -0.71, "reaction_energy_eV": -3.56}, "notes_on_the_results": {"doubts": ["Its reaction energy is that of a lower form of the product, to which no way was calculated."]}}], "notes_on_the_results": {"doubts": ["The search for poses also met a reacted state (SiMe₃(NMe₂) → SiC₄H₁₂N* + CH₂* + H*) at about -3.8 eV in r²SCAN+rVV10, below the bound molecule and every product on the surface that is given. No path to it is given, so the molecule may be held more firmly than these values and rates suggest."]}}, "SiOCH": {"cell": "1.45 nm², 109 atoms before the gas, 1×1 k-points and 540 eV", "whole_molecule": {"held_by": "1 hydrogen bond between its N and the face's H", "shortest_distances_Å": {"its N to the face's H": 1.68}, "bader_charge_of_the_bound_molecule_e": 0.08, "binding_energy_eV": {"r²SCAN+rVV10": -0.84, "rev-vdW-DF2": -0.79, "optB88-vdW": -0.98, "HSE06-D3(BJ)": -0.88, "ωB97M-V": -0.82, "spread": "0.19 eV (23%)"}, "vibrations": "calculated", "desorption": {"log10_prefactor_per_second_at_250_C": 18.2, "log10_rate_constant_per_second": {"r²SCAN+rVV10": [9.3, 11.0, 12.2], "rev-vdW-DF2": [9.9, 11.5, 12.6], "optB88-vdW": [7.6, 9.7, 11.0], "HSE06-D3(BJ)": [8.8, 10.6, 11.8], "ωB97M-V": [9.5, 11.2, 12.3], "spread": [2.3, 1.8, 1.6]}}}, "fastest_reaction_by_r²SCAN+rVV10_at_250_C": {"equation": "O–H* + SiMe₃(NMe₂) → O–SiMe₃* + HNMe₂", "sort": "exchange of its NMe₂ with the face's O–H", "lengths_at_its_top_Å": {"O–H, parting": 1.65, "H–N, forming": 1.05, "Si–O, forming": 2.31}, "barrier_eV": {"r²SCAN+rVV10": 0.56, "rev-vdW-DF2": 0.52, "optB88-vdW": 0.49, "HSE06-D3(BJ)": 0.58, "ωB97M-V": 0.5, "spread": "0.09 eV (16%)"}, "top_eV": {"r²SCAN+rVV10": -0.28, "rev-vdW-DF2": -0.27, "optB88-vdW": -0.49, "HSE06-D3(BJ)": -0.3, "ωB97M-V": -0.32, "spread": "0.22 eV (79%)"}, "reaction_energy_with_the_by_product_in_the_gas_eV": {"r²SCAN+rVV10": -1.0, "rev-vdW-DF2": -0.93, "optB88-vdW": -1.06, "HSE06-D3(BJ)": -1.07, "ωB97M-V": -1.02, "spread": "0.14 eV (14%)"}, "desorption_barrier_of_the_by_product_eV": {"r²SCAN+rVV10": 0.41, "rev-vdW-DF2": 0.4, "optB88-vdW": 0.57, "HSE06-D3(BJ)": 0.46, "ωB97M-V": 0.45, "spread": "0.17 eV (41%)"}, "vibrations": "calculated", "log10_prefactor_per_second_at_250_C": 11.9}, "log10_rate_of_the_fastest_reaction_per_site_per_second": {"r²SCAN+rVV10": [0.6, 0.3, 0.0], "rev-vdW-DF2": [0.5, 0.2, 0.0], "optB88-vdW": [3.0, 2.2, 1.7], "HSE06-D3(BJ)": [0.8, 0.4, 0.2], "ωB97M-V": [1.1, 0.6, 0.4], "spread": [2.5, 2.0, 1.7]}}}, "inhibitor_layers": {"WC(0001)": {"form": "a layer of SiC₄H₁₂N and CH₃ from SiMe₃(NMe₂), held by Si–W and N–W bonds (SiMe₃(NMe₂) → SiC₄H₁₂N* + CH₃*)", "doubts": ["Some of these results are doubtful; see the notes after them."], "molecules_in_the_cell": 1, "molecules_per_nm2": 1.1, "height_Å": 4.3, "bonds_to_the_face_of_its_largest_fragment": {"Si–W": {"for_each_molecule": 3.0, "mean_Å": 2.68}, "N–W": {"for_each_molecule": 1.0, "mean_Å": 2.33}}, "share_of_the_face_hidden_from_above": 0.6, "widest_opening_from_above_Å": 4.0, "energy_of_adding_the_first_eV": {"r²SCAN+rVV10": -3.64, "rev-vdW-DF2": -3.17, "optB88-vdW": -2.98, "spread": "0.66 eV (18%)"}, "loss_by_heat": {"equation": "C₄H₁₂NSi* → CH₃* + C₃H₉NSi*", "doubts": ["Only the scission of one of each molecule's Si–C bonds was searched. Its other bonds may part far sooner.", "Some of these results are doubtful; see the notes after them."], "top_eV": {"r²SCAN+rVV10": 0.99, "rev-vdW-DF2": 0.87, "optB88-vdW": 0.87, "spread": "0.12 eV (12%)"}, "reaction_energy_eV": {"r²SCAN+rVV10": 0.05, "rev-vdW-DF2": -0.11, "optB88-vdW": -0.05, "spread": "0.16 eV"}, "vibrations": "calculated and estimated", "log10_rate_of_crossing_its_top_per_molecule_per_second": {"r²SCAN+rVV10": [1.4, 3.6, 5.2], "rev-vdW-DF2": [2.9, 4.8, 6.1], "optB88-vdW": [2.8, 4.8, 6.1], "spread": [1.5, 1.2, 0.9]}, "notes_on_the_results": {"doubts": ["By r²SCAN+rVV10 at 250 °C its product mostly falls back, so its rate of crossing is an upper limit on its decomposing by this path.", "In C₄H₁₂NSi* → CH₃* + C₃H₉NSi* nothing was followed to the gas. Its products lie where the path ended, which may be far above their lowest places. So the molecule may decompose nearly as fast as it crosses that top."]}}, "notes_on_the_results": {"doubts": ["By r²SCAN+rVV10's rates SiMe₃(NMe₂) → SiC₅H₁₄N* + ½ H₂ (by scission of one of its C–H bonds) is likelier than this form, but didn't hold in the layer's calculation."]}}, "SiOCH": {"form": "a layer of SiC₃H₉ from SiMe₃(NMe₂), held by Si–O bonds, in place of some of the face's H (SiMe₃(NMe₂) + H* → SiC₃H₉* + C₂H₇N)", "doubts": ["Some of these results are doubtful; see the notes after them."], "molecules_in_the_cell": 1, "molecules_per_nm2": 0.7, "height_Å": 3.1, "bonds_to_the_face": {"Si–O": {"for_each_molecule": 1.0, "mean_Å": 1.65}}, "share_of_the_face_hidden_from_above": 0.2, "widest_opening_from_above_Å": 10.4, "face's_protons_left_in_the_cell": {"O–H": 1}, "energy_of_adding_the_first_eV": {"r²SCAN+rVV10": -1.0, "rev-vdW-DF2": -0.94, "optB88-vdW": -1.09, "HSE06-D3(BJ)": -1.1, "ωB97M-V": -1.03, "spread": "0.16 eV (16%)"}, "loss_by_H₂": {"equation": "C₃H₉Si* + H₂ → C₃H₁₀Si + H*", "top_eV": {"r²SCAN+rVV10": 2.55, "rev-vdW-DF2": 2.48, "optB88-vdW": 2.53, "HSE06-D3(BJ)": 2.57, "ωB97M-V": 2.67, "spread": "0.19 eV (7%)"}, "reaction_energy_with_the_by_product_in_the_gas_eV": {"r²SCAN+rVV10": 1.37, "rev-vdW-DF2": 1.31, "optB88-vdW": 1.5, "HSE06-D3(BJ)": 1.38, "ωB97M-V": 1.38, "spread": "0.19 eV (14%)"}, "vibrations": "calculated", "log10_rate_per_molecule_per_second": {"r²SCAN+rVV10": [-27.3, -21.4, -17.4], "rev-vdW-DF2": [-26.5, -20.7, -16.8], "optB88-vdW": [-27.1, -21.2, -17.2], "HSE06-D3(BJ)": [-27.5, -21.5, -17.5], "ωB97M-V": [-28.8, -22.6, -18.4], "spread": [2.3, 1.9, 1.6]}}, "notes_on_the_results": {"doubts": ["The layer that we call full hides 20% of the face, not counting the face's own groups, and has an opening 10.4 Å wide. One more molecule can be added, and only our criterion on its energy stops the layer there."]}}}, "precursor_on_a_full_layer": {"WC(0001)": {"note": "These take the layer as given, though r²SCAN+rVV10 doesn't show it to stay at 150 or 250 or 350 °C.", "cell": "0.88 nm², with 106 atoms in the slab and its layer, 2×2 k-points and a cutoff of 510 eV", "doubts": ["Some of these results are doubtful; see the notes after them."], "not_searched": ["No further reaction was searched, since in the learned potential the precursor reacts freely with the face itself."], "whole_molecule": {"held_by": "no bond or hydrogen bond, going by distances", "shortest_distances_Å": {"its H to an inhibitor's H": 2.01}, "height_of_its_Ru_above_the_undisturbed_layer's_highest_heavy_atom_Å": 2.8, "bader_charge_of_the_bound_molecule_e": -0.05, "binding_energy_eV": {"r²SCAN+rVV10": -0.97, "rev-vdW-DF2": -0.86, "optB88-vdW": -1.19, "spread": "0.33 eV (34%)"}, "vibrations": "estimated", "desorption": {"log10_prefactor_per_second_at_250_C": 18.2, "log10_rate_constant_per_second": {"r²SCAN+rVV10": [8.0, 9.9, 11.3], "rev-vdW-DF2": [9.3, 11.0, 12.2], "optB88-vdW": [5.4, 7.9, 9.5], "spread": [3.9, 3.1, 2.7]}}}, "fastest_reaction_by_r²SCAN+rVV10_at_250_C": {"equation": "Ru(EtCp)₂ → C₁₄H₁₇Ru* + H*, by C–H scission", "doubts": ["Some of these results are doubtful; see the notes after them."], "sort": "scission of one of its C–H bonds", "lengths_at_its_top_Å": {"C–H, parting": 1.5}, "barrier_eV": {"r²SCAN+rVV10": 0.84, "rev-vdW-DF2": 0.78, "optB88-vdW": 0.93, "spread": "0.15 eV (18%)"}, "top_eV": {"r²SCAN+rVV10": -0.13, "rev-vdW-DF2": -0.08, "optB88-vdW": -0.26, "spread": "0.18 eV (138%)"}, "reaction_energy_eV": {"r²SCAN+rVV10": -1.22, "rev-vdW-DF2": -1.12, "optB88-vdW": -1.28, "spread": "0.16 eV (13%)"}, "vibrations": "estimated", "log10_prefactor_per_second_at_250_C": 13.1, "notes_on_the_results": {"doubts": ["By r²SCAN+rVV10 at 250 °C its H could return within a second, so its rate holds only if that H is carried off.", "Its saddle wasn't followed down to the reactants and the products."]}}, "log10_rate_of_the_fastest_reaction_per_site_per_second": {"r²SCAN+rVV10": [2.3, 1.6, 1.2], "rev-vdW-DF2": [1.8, 1.2, 0.8], "optB88-vdW": [3.7, 2.8, 2.2], "spread": [1.9, 1.6, 1.4]}, "notes_on_the_results": {"doubts": ["The bound precursor comes within 2.6 Å of its periodic image, so its energy includes that contact."]}}, "SiOCH": {"cell": "1.45 nm², with 121 atoms in the slab and its layer, 1×1 k-points and a cutoff of 540 eV", "whole_molecule": {"held_by": "no bond or hydrogen bond, going by distances", "shortest_distances_Å": {"its C to the face's H": 2.61}, "height_of_its_Ru_above_the_undisturbed_layer's_highest_heavy_atom_Å": 0.3, "bader_charge_of_the_bound_molecule_e": 0.01, "binding_energy_eV": {"r²SCAN+rVV10": -0.72, "rev-vdW-DF2": -0.67, "optB88-vdW": -0.98, "HSE06-D3(BJ)": -0.82, "ωB97M-V": -0.82, "spread": "0.31 eV (43%)"}, "vibrations": "estimated", "desorption": {"log10_prefactor_per_second_at_250_C": 18.2, "log10_rate_constant_per_second": {"r²SCAN+rVV10": [10.9, 12.4, "at once"], "rev-vdW-DF2": [11.6, 12.9, "at once"], "optB88-vdW": [7.9, 9.9, 11.2], "HSE06-D3(BJ)": [9.7, 11.4, 12.5], "ωB97M-V": [9.7, 11.4, 12.5], "spread": [3.7, 3.0, null]}}}, "fastest_reaction_by_r²SCAN+rVV10_at_250_C": {"equation": "O–H* + Ru(EtCp)₂ → O–Ru(EtCp)* + EtCpH", "sort": "exchange of its EtCp with the face's O–H", "lengths_at_its_top_Å": {"O–H, parting": 1.26, "H–C, forming": 1.35, "Ru–O, forming": 2.14}, "barrier_eV": {"r²SCAN+rVV10": 2.51, "rev-vdW-DF2": 2.48, "optB88-vdW": 2.36, "HSE06-D3(BJ)": 2.73, "ωB97M-V": 2.84, "spread": "0.48 eV (19%)"}, "top_eV": {"r²SCAN+rVV10": 1.79, "rev-vdW-DF2": 1.81, "optB88-vdW": 1.38, "HSE06-D3(BJ)": 1.9, "ωB97M-V": 2.01, "spread": "0.63 eV (35%)"}, "reaction_energy_with_the_by_product_in_the_gas_eV": {"r²SCAN+rVV10": 2.46, "rev-vdW-DF2": 2.47, "optB88-vdW": 2.09, "HSE06-D3(BJ)": 2.47, "ωB97M-V": 2.47, "spread": "0.38 eV (15%)"}, "desorption_barrier_of_the_by_product_eV": {"r²SCAN+rVV10": 1.43, "rev-vdW-DF2": 1.43, "optB88-vdW": 1.5, "HSE06-D3(BJ)": 1.28, "ωB97M-V": 1.28, "spread": "0.22 eV (15%)"}, "vibrations": "estimated", "log10_prefactor_per_second_at_250_C": 12.8}, "log10_rate_of_the_fastest_reaction_per_site_per_second": {"r²SCAN+rVV10": [-24.7, -19.2, -15.8], "rev-vdW-DF2": [-24.7, -19.3, -16.0], "optB88-vdW": [-20.2, -15.6, -12.7], "HSE06-D3(BJ)": [-24.8, -19.7, -16.6], "ωB97M-V": [-25.2, -20.5, -17.4], "spread": [5.0, 4.9, 4.7]}}}, "precursor_on_a_layer_with_one_molecule_missing": {"WC(0001)": "The cell holds one molecule, so this is the clean surface.", "SiOCH": "The cell holds one molecule, so this is the clean surface."}, "comparison": {"about": "These are calculated steps on ideal slabs, and no forecast of whether or where a film grows, even where the methods agree. A rule that we built on such steps called 22 of 50 published cases of selective deposition rightly (44%), where always saying “no selectivity” gets 25. What follows comes from the same states as the rates above. The precursor's uptake is how often an empty site gains it for at least a second. Where the bound molecule stays that long, every collision is assumed to count, less any that a calculated saddle before that state turns back. Otherwise it's the collisions times the chance of its likeliest reaction that leaves its central atom there. It has a range where a product can fall back or carry that atom off, or where the whole molecule, if it ignored its neighbours, would fill most sites but leaves within a second, as the further step that uses that state up takes a second or no time. Where r²SCAN+rVV10 has a by-product leave within that second, its calculated exit is the further step, and gives no range. By our own criterion the inhibitor stays where a lone molecule takes the layer's form within 100 s at 100 Pa, and then can't return to the gas within a second. A form that loses an H to a metal, or an acidic one to a bare metallic nitride's N or a metal's adsorbed O (whose hop to the metal is assumed), stays instead unless it's over 0.2 eV uphill in free energy, with that H adsorbed or gone as H₂ at 0.1 Pa, and always where we lack the H's energy. The layer is then taken to be complete, unless heat removes one of its molecules, or takes one over the top of a scission on a metal (other than a β hydrogen's), within a second, which may only thin it, and the precursor then has no rate. Nor has it where a form that wouldn't last crosses such a top, or loses one of two fragments other than H, sooner than it returns to the gas. Otherwise, where no form stays the surface is taken to be clean, though a few molecules may still break there, and where only another form does, whose layer wasn't calculated, the precursor has no rate. A layer is full by our own cut-off on what a further molecule gains, and a missing molecule's site is as it was before the inhibitor came. Further bonds, cross-links and reactions of a molecule's leftover ligands are left out, and only a few sorts of loss were searched. A form that has given off a by-product is assumed not to return, though on a hydroxylated oxide it might, by taking a neighbouring OH's proton.", "the_inhibitor's_fate": {"WC(0001)": {"note": "These leave out a possible way of decomposing, which wasn't searched.", "r²SCAN+rVV10": ["thins or decomposes", "thins or decomposes", "thins or decomposes"], "rev-vdW-DF2": ["thins or decomposes", "thins or decomposes", "thins or decomposes"], "optB88-vdW": ["thins or decomposes", "thins or decomposes", "thins or decomposes"]}, "SiOCH": {"note": "These leave out its decomposition, which has no calculated rate.", "r²SCAN+rVV10": ["stays", "stays", "stays"], "rev-vdW-DF2": ["stays", "stays", "stays"], "optB88-vdW": ["stays", "stays", "stays"], "HSE06-D3(BJ)": ["stays", "stays", "stays"], "ωB97M-V": ["stays", "stays", "stays"]}}, "log10_of_the_precursor's_uptake_on_WC(0001)_over_that_on_SiOCH": {"without the inhibitor": {"r²SCAN+rVV10": ["18.8 to 22.8", 18.6, 15.6], "rev-vdW-DF2": ["19.1 to 22.0", 17.8, 15.0], "optB88-vdW": ["14.4 to 18.1", 14.7, 12.4], "spread": [4.7, 3.9, 3.2]}}, "at_250_C": {"the inhibitor": "By r²SCAN+rVV10, on WC(0001) the inhibitor thins or decomposes, and on SiOCH it stays. On WC(0001) heat breaks up a molecule of the layer in very roughly 10^-4 s (C₄H₁₂NSi* → CH₃* + C₃H₉NSi*, +0.0 eV), though its fragments may rejoin. What that leaves can differ from the calculated gap. On WC(0001) the layer's form comes from a reaction in which its Si–C bond parts, but a lone molecule mostly reacts by scission of one of its C–H bonds, from which no way to that form was calculated. On SiOCH one more molecule would still lower the free energy, by about 0.4 eV, so a real layer may be denser, and may block better. On SiOCH the layer that we call full hides only 20% of the face, not counting any groups of the face's own. On SiOCH no rate is given for the layer's loss by heat.", "without the inhibitor": "By r²SCAN+rVV10, on WC(0001) the precursor binds by 3.2 eV and stays, and is assumed to be taken up at every collision, which is an upper limit, as any barrier on its way in is left out. On WC(0001) its bound state already has a bond far longer than in the gas, and so is partly reacted. On SiOCH the precursor is taken up by reacting (O–H* + Ru(EtCp)₂ → O–Ru(EtCp)* + EtCpH), at under 10^-10 s⁻¹. On SiOCH part of that reaction's way has no calculated top, so the rate may be too high. Its calculated uptake is at least tenfold faster on WC(0001) by all 3 methods."}}, "run_times": {"about": "Measured hours of all the calculations that this pair draws on, most of which other records share. A card is a GPU.", "programs": ["dft", "dft", "PET-MAD-S 1.6.0", "simple-dftd3 1.7"], "r²SCAN+rVV10": {"core_hours": 1049.21, "card_hours": 0.04}, "rev-vdW-DF2": {"core_hours": 54.9}, "optB88-vdW": {"core_hours": 54.14}, "HSE06-D3(BJ)": {"core_hours": 0.42, "card_hours": 0.15}, "ωB97M-V": {"core_hours": 1.03, "card_hours": 0.32}, "searches, and other runs": {"core_hours": 373.96, "card_hours": 0.14}}}